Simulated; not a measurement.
{"molecule": "YBr3", "what": "How yttrium tribromide ionises, takes up an electron and breaks into ions, in the gas", "formula": "Br3Y", "about": "Each species is calculated as one molecule in vacuum, in its lowest form found. Molecules are chosen to fill series, and some have never been made.", "series": ["The ions of MBr3, in the gas", "The ions of YX3, in the gas", "The ions of YCp₃₋ₙBrₙ, in the gas", "The ions of YCl₃₋ₙBrₙ, in the gas", "The ions of YBrₙ, in the gas", "The ions of YBr₃₋ₙ(NH2)ₙ, in the gas", "Ions by the loss of Br from MBr3, in the gas", "Ions by the loss of X from YX3, in the gas", "Ions by the loss of Br from YBrₙ, in the gas"], "method": {"program": "PySCF 2.15.1, with density fitting. Our own code converges most of its orbitals, by direct minimisation, moves the atoms, and does some of its sums in a faster order.", "structures": "Relaxed in ωB97X-D3(BJ) and def2-TZVP (def2-SVP on C and H past 12 atoms), with core potentials beyond Kr, and with diffuse s and p functions for an anion. Differences of its forces gave the harmonic vibrations. Hirshfeld's charges and spins rest on spherical, spin-restricted Hartree–Fock atoms in their ground configurations, with fractional fillings.", "search": "A neutral's shapes, conformers and spins were searched with the learned potential OrbMol-v2, and then with DFT. Each ion was relaxed in its likely spins, first in def2-SVP, from the neutral's structure, from forms that the potential proposed and, with up to 8 atoms, from stretched and bent ones. It's the lowest form that any start reached, even if its bonds changed. Other isomers weren't searched for, and may lie lower.", "energies": "Differences of single points on those structures, with all electrons and scalar relativity (X2C), in x2c-TZVPPall with diffuse s, p and d functions (on H, x2c-TZVPall with a diffuse s). Each electronic state is the lowest found in ωB97X-D3(BJ), and the other methods start from it. Open shells are unrestricted, and so is a singlet where that was found to lower it. The main method is ωB97M-V, whose VV10 term is added after convergence, and B2GP-PLYP is a double hybrid. Each species has the spin that is lowest in ωB97M-V, unless all three other functionals put another lower. PBE0, and r²SCAN more so, tend to spread a hole or an extra electron too widely, which makes such ions too stable. An anion counts only if it holds its electron, in ωB97M-V and at its own structure, since the energy of one that doesn't depends on the basis.", "CCSD(T)": "On BHandHLYP's determinant of the same state, in x2c-QZVPPall with diffuse s to f functions (on H, x2c-TZVPPall with diffuse s and p). The empty orbitals are cut to the natural ones with fillings over about 10⁻⁴, and MP2 adds the rest. The valence is correlated, with the outer core of groups 1 to 12 and the filled d shell of groups 13 and 14. It isn't extrapolated to a complete basis.", "shared_terms": "Every method's value includes the same spin–orbit shift, from two-component X2C with Boettger's screening, in a split-valence basis, with 30% exact and 70% non-collinear Slater exchange, whose spin part is scaled where a transition metal's spin would otherwise change. In tests that scaling itself lowered a state by up to 0.14 eV (2% of an ionisation energy), and which states had it isn't recorded. The shift can also miss much of a degenerate level's lowering, which matters most in small radicals of heavy metals. Adiabatic values and thresholds are for 0 K, with the same unscaled zero-point energies. Vertical ones have none. An affinity is positive where the anion lies below the neutral.", "neutrals_whose_search_was_refined_in_PBE0-D3(BJ)_in_dft": ["YBr3", "YBr2"]}, "checks_against_measurements": ["On 24 measured vertical ionisation energies of transition metals' compounds (d⁰ and d¹⁰ halides and oxides, metallocenes and two carbonyls), ωB97M-V is off by a mean of 0.22 eV (2.3%), which passes the limit of 5% that was set beforehand, as do its trends. It had no case like this one, so this counts as unchecked.", "On 23 measured adiabatic ionisation energies of transition metals' compounds (small oxides, carbonyls, Cp compounds and three monofluorides), ωB97M-V is off by a mean of 0.22 eV (2.9%), which passes the limit of 5% that was set beforehand, as do its trends. It had no case like this one, so this counts as unchecked.", "On 36 measured adiabatic electron affinities of transition metals' compounds (mostly oxides and carbonyls, with only two halides), ωB97M-V is off by a mean of 0.20 eV (9.8%), which passes the limit of 12% that was set beforehand, as do its trends. It had no case like this one, so this counts as unchecked.", "On 14 measured vertical detachment energies (two thirds of them of metal halides' closed-shell anions), ωB97M-V is off by a mean of 0.13 eV (2.7%), but that is too few to judge. It gave no value for 1 more. Its mean signed error is -2.0%, and its largest is 0.22 eV. Its differences between related molecules are 17% off, and 5 of the 5 that are clearly not zero have the right sign. The other methods' mean errors are PBE0-D3(BJ) 11.1% on 14, r²SCAN-D4 15.0% on 14, B2GP-PLYP-D3(BJ) 5.4% on 14, CCSD(T) 1.2% on 14.", "On 16 measured thresholds of dissociative ionisation (of halomethanes, three hydrides and three carbonyls), ωB97M-V is off by a mean of 0.25 eV (2.1%), which passes the limit of 3% that was set beforehand, as do its trends. It had no case like this one, so this counts as unchecked.", "Vertical affinities and the other thresholds have no check of their own."], "check_of_the_search": "120 of these molecules, of up to 25 atoms, were drawn at random and calculated again from other starts, with twice the search. Of 63 main-group ones, 59 kept their ionisation energies and adiabatic affinity within 0.05 eV (about 0.5% of an ionisation energy), and in 1 a value changed by over 0.2 eV or only one search found the ion. Of 57 with a transition metal, 54 kept their ionisation energies and adiabatic affinity within 0.05 eV (about 0.5% of an ionisation energy), and in none a value changed by over 0.2 eV or only one search found the ion.", "check_in_a_second_code": "Psi4 1.11 repeated ωB97M-V's single points for 56 small molecules drawn at random, from its own first guess and with no search for the electronic state. Of 99 adiabatic ionisation energies and affinities, 88 agree within 0.02 eV (about 0.2% of an ionisation energy, or 1% of an affinity), and 9 differ by over 0.1 eV. In 8 of those Psi4's total energies are the higher, as they would be if it stopped in a higher state. The median difference is 0.3 meV. ", "ionisation": {"vertical_ionisation_energy": {"eV": {"ωB97M-V": 10.7, "PBE0-D3(BJ)": 10.15, "r²SCAN-D4": 9.91, "B2GP-PLYP-D3(BJ)": 10.47, "CCSD(T)": 10.74}, "agreement": "They agree on its sign, and span 0.83 eV (8% of ωB97M-V's).", "of_which_eV": {"spin–orbit": -0.06}}, "adiabatic_ionisation_energy": {"eV": {"ωB97M-V": 9.88, "PBE0-D3(BJ)": 9.69, "r²SCAN-D4": 9.66, "B2GP-PLYP-D3(BJ)": 9.87, "CCSD(T)": 10.0}, "agreement": "They agree on its sign, and span 0.34 eV (3% of ωB97M-V's).", "of_which_eV": {"zero-point": 0.0, "spin–orbit": -0.02}}, "the_ion's_relaxation_from_the_neutral's_structure_in_ωB97M-V_eV": -0.86, "the_orbital_that_is_emptied_in_ωB97M-V": {"percent_on": {"Br 4p": 100}, "rms_radius_Å": 2.8, "without_that_electron_it_is_a": "doublet"}}, "attachment": {"vertical_electron_affinity": {"eV": {"ωB97M-V": 1.48, "PBE0-D3(BJ)": 1.58, "r²SCAN-D4": 1.62, "B2GP-PLYP-D3(BJ)": 1.52, "CCSD(T)": 1.55}, "agreement": "They agree on its sign, and span 0.14 eV (9% of ωB97M-V's).", "of_which_eV": {"spin–orbit": 0.0}}, "adiabatic_electron_affinity": {"eV": {"ωB97M-V": 1.61, "PBE0-D3(BJ)": 1.68, "r²SCAN-D4": 1.73, "B2GP-PLYP-D3(BJ)": 1.65, "CCSD(T)": 1.7}, "agreement": "They agree on its sign, and span 0.12 eV (7% of ωB97M-V's).", "of_which_eV": {"zero-point": 0.01, "spin–orbit": 0.0}}, "anion's_vertical_detachment_energy": {"eV": {"ωB97M-V": 1.72, "PBE0-D3(BJ)": 1.8, "r²SCAN-D4": 1.83, "B2GP-PLYP-D3(BJ)": 1.75, "CCSD(T)": 1.78}, "agreement": "They agree on its sign, and span 0.11 eV (6% of ωB97M-V's).", "of_which_eV": {"spin–orbit": 0.0}}, "the_ion's_relaxation_from_the_neutral's_structure_in_ωB97M-V_eV": -0.13, "the_extra_electron's_orbital_in_the_relaxed_anion_in_ωB97M-V": {"percent_on": {"Y 4d": 43, "Y 5s": 39, "beyond the free atoms' filled and partly filled shells": 17}, "rms_radius_Å": 2.0, "without_that_electron_it_is_a": "singlet"}}, "breaking": {"a_threshold_is": "The least energy that an electron has to bring, for two parts at rest in their lowest forms. An ion can appear later than that, since no barrier or rate of breaking is calculated, and attachment happens only at the molecule's resonances, which aren't calculated either. A negative threshold means that the step gives out energy. To break a bond into neutrals or an ion pair, an electron usually has to excite the molecule first, which can take several eV more than the energy given. Only the breaks that are listed were calculated, and another, such as one within a ligand or the loss of H2 or HX, may need less.", "breaks": [{"parts": [{"species": "YBr2", "name": "yttrium dibromide", "spins": {"YBr2": "doublet", "YBr2⁺": "singlet", "YBr2⁻": "singlet"}, "in_ωB97M-V_eV": {"adiabatic ionisation energy": 6.54, "adiabatic electron affinity": 1.7}}, {"species": "Br", "name": "bromine atom", "spins": {"Br": "doublet", "Br⁺": "triplet", "Br⁻": "singlet"}, "in_ωB97M-V_eV": {"adiabatic ionisation energy": 11.71, "adiabatic electron affinity": 3.23}}], "thresholds": [{"bond dissociation energy at 0 K": "YBr3 → YBr2 + Br", "eV": {"ωB97M-V": 4.62, "PBE0-D3(BJ)": 4.62, "r²SCAN-D4": 4.72, "B2GP-PLYP-D3(BJ)": 4.59, "CCSD(T)": 4.65}, "agreement": "They agree on its sign, and span 0.13 eV (3% of ωB97M-V's).", "of_which_eV": {"zero-point": -0.02, "spin–orbit": -0.15}}, {"dissociative ionisation": "e⁻ + YBr3 → YBr2⁺ + Br + 2 e⁻", "eV": {"ωB97M-V": 11.15, "PBE0-D3(BJ)": 11.13, "r²SCAN-D4": 11.18, "B2GP-PLYP-D3(BJ)": 11.16, "CCSD(T)": 11.25}, "agreement": "They agree on its sign, and span 0.12 eV (1% of ωB97M-V's).", "of_which_eV": {"zero-point": -0.02, "spin–orbit": -0.15}, "dissociation_energy_of_YBr3⁺_into_these_in_ωB97M-V_eV": 1.28}, {"dissociative ionisation": "e⁻ + YBr3 → YBr2 + Br⁺ + 2 e⁻", "eV": {"ωB97M-V": 16.33, "PBE0-D3(BJ)": 16.37, "r²SCAN-D4": 16.53, "B2GP-PLYP-D3(BJ)": 16.26, "CCSD(T)": 16.32}, "agreement": "They agree on its sign, and span 0.27 eV (2% of ωB97M-V's).", "of_which_eV": {"zero-point": -0.02, "spin–orbit": -0.2}, "dissociation_energy_of_YBr3⁺_into_these_in_ωB97M-V_eV": 6.45}, {"dissociative attachment": "e⁻ + YBr3 → YBr2⁻ + Br", "eV": {"ωB97M-V": 2.92, "PBE0-D3(BJ)": 3.15, "r²SCAN-D4": 3.42, "B2GP-PLYP-D3(BJ)": 2.98, "CCSD(T)": 2.89}, "agreement": "They agree on its sign, and span 0.53 eV (18% of ωB97M-V's).", "of_which_eV": {"zero-point": -0.03, "spin–orbit": -0.15}, "dissociation_energy_of_YBr3⁻_into_these_in_ωB97M-V_eV": 4.53}, {"dissociative attachment": "e⁻ + YBr3 → YBr2 + Br⁻", "eV": {"ωB97M-V": 1.39, "PBE0-D3(BJ)": 1.35, "r²SCAN-D4": 1.39, "B2GP-PLYP-D3(BJ)": 1.36, "CCSD(T)": 1.39}, "agreement": "They agree on its sign, and span 0.04 eV (3% of ωB97M-V's).", "of_which_eV": {"zero-point": -0.02, "spin–orbit": 0.01}, "dissociation_energy_of_YBr3⁻_into_these_in_ωB97M-V_eV": 3.0}, {"ion pair": "e⁻ + YBr3 → YBr2⁺ + Br⁻ + e⁻", "eV": {"ωB97M-V": 7.92, "PBE0-D3(BJ)": 7.87, "r²SCAN-D4": 7.85, "B2GP-PLYP-D3(BJ)": 7.93, "CCSD(T)": 7.99}, "agreement": "They agree on its sign, and span 0.14 eV (2% of ωB97M-V's).", "of_which_eV": {"zero-point": -0.02, "spin–orbit": 0.0}}]}], "notes": ["In ωB97M-V the lowest dissociative ionisation here is e⁻ + YBr3 → YBr2⁺ + Br + 2 e⁻, at 11.15 eV. It's the lowest in the other methods too.", "In ωB97M-V the lowest dissociative attachment here is e⁻ + YBr3 → YBr2 + Br⁻, at 1.39 eV. It's the lowest in the other methods too."]}, "structures": [{"species": "YBr3", "spin": "singlet", "in_ωB97X-D3(BJ)": {"parts": [{"part": "Y", "count": 1, "Hirshfeld_charge_e": 0.77}, {"part": "Br", "count": 3, "distances_Å": {"Y–Br": 2.573}, "Hirshfeld_charge_e": -0.26}], "angles_degrees": {"Br–Y–Br": [120]}, "zero_point_energy_eV": 0.06, "harmonic_wavenumbers_cm⁻¹": "37 51 52 213 309 309", "atoms_Å": "Y 0.000 0.000 0.000; Br 1.231 -1.509 -1.681; Br 0.043 2.555 -0.296; Br -1.275 -1.047 1.975"}}, {"species": "YBr3⁺", "spin": "doublet", "⟨S²⟩_in_ωB97M-V": 0.76, "starts_relaxed": {"by the learned potential": 18, "by DFT": 7}, "in_ωB97X-D3(BJ)": {"parts": [{"part": "Y", "count": 1, "Hirshfeld_charge_e": 0.99, "Hirshfeld_spin": 0.01}, {"part": "Br", "count": 1, "distances_Å": {"Y–Br": 2.491}, "Hirshfeld_charge_e": -0.12, "Hirshfeld_spin": 0.0}, {"part": "Br", "count": 2, "distances_Å": {"Y–Br": 2.63}, "Hirshfeld_charge_e": 0.07, "Hirshfeld_spin": 0.49}], "angles_degrees": {"Br–Y–Br": [67, 116]}, "zero_point_energy_eV": 0.063, "harmonic_wavenumbers_cm⁻¹": "40 45 141 199 265 331", "atoms_Å": "Y 0.000 0.000 0.000; Br 2.061 -1.182 -0.747; Br 0.368 2.364 1.092; Br -0.430 0.032 2.596"}}, {"species": "YBr3⁻", "spin": "doublet", "⟨S²⟩_in_ωB97M-V": 0.75, "starts_relaxed": {"by the learned potential": 18, "by DFT": 7}, "in_ωB97X-D3(BJ)": {"parts": [{"part": "Y", "count": 1, "Hirshfeld_charge_e": 0.17, "Hirshfeld_spin": 0.92}, {"part": "Br", "count": 3, "distances_Å": {"Y–Br": 2.655}, "Hirshfeld_charge_e": -0.39, "Hirshfeld_spin": 0.03}], "angles_degrees": {"Br–Y–Br": [117]}, "zero_point_energy_eV": 0.05, "harmonic_wavenumbers_cm⁻¹": "32 44 47 185 252 253", "atoms_Å": "Y 0.000 0.000 0.000; Br 1.792 -1.402 -1.369; Br 0.124 2.645 -0.190; Br -0.825 -1.005 2.315"}}], "run_times": ["ωB97X-D3(BJ) relaxations of a neutral species, with its vibrations, and its single points in four functionals and with spin–orbit coupling, and its ions at that structure, its Hartree–Fock orbitals and its dipole in small fields, in PySCF (4 atoms): 405 s on 8 vCPUs (AMD EPYC).", "CCSD(T) in a quadruple-zeta basis, in PySCF, 9 runs (3 to 4 atoms): 52 to 1,026 s each on 8 vCPUs (AMD EPYC, Intel Xeon).", "search over the ions' shapes, conformers and spins, with the learned potential OrbMol-v2, 2 runs (3 to 4 atoms): 14 to 22 s each on 4 vCPUs (AMD EPYC).", "ωB97X-D3(BJ) relaxations of a cation, with its vibrations, and its single points in four functionals and with spin–orbit coupling, in PySCF (4 atoms): 1,038 s on 8 vCPUs (AMD EPYC).", "ωB97X-D3(BJ) relaxations of an anion, with its vibrations, and its single points in four functionals and with spin–orbit coupling, in PySCF (4 atoms): 637 s on 8 vCPUs (AMD EPYC).", "ωB97X-D3(BJ) relaxations of a neutral species, with its vibrations, and its single points in four functionals and with spin–orbit coupling, and its ions at that structure, its Hartree–Fock orbitals and its dipole in small fields, in PySCF, 2 runs (1 to 3 atoms): 18 to 441 s each on 4 vCPUs (AMD EPYC).", "ωB97X-D3(BJ) relaxations of a cation, with its vibrations, and its single points in four functionals and with spin–orbit coupling, in PySCF, 2 runs (1 to 3 atoms): 17 to 376 s each on 4 vCPUs (AMD EPYC).", "ωB97X-D3(BJ) relaxations of an anion, with its vibrations, and its single points in four functionals and with spin–orbit coupling, in PySCF, 2 runs (1 to 3 atoms): 22 to 618 s each on 4 vCPUs (AMD EPYC).", "CCSD(T) in a quadruple-zeta basis, in PySCF, 3 runs (1 atoms): 13 to 16 s each on 4 vCPUs (AMD EPYC)."]}